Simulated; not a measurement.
{"formula": "Tl2CeNp2Se6", "space_group": "C2/m", "property": "magnetic ground state among collinear orders", "method": {"name": "r²SCAN+rVV10", "program": "dft", "known_error": "On compounds of Ce, Yb and the actinides in our tests, it told rightly whether a magnet has a net moment or is an antiferromagnet in 29 of 41, and gave moments to 30 of 43 that have no magnetic order."}, "notes": ["The moments are spins alone, and a site's is that within a sphere whose radius is about 0.4 of its atom's shortest bond.", "A label such as Se1 counts that element's sites, in the structure's order.", "The values with spin–orbit coupling rest on a further run, with no atom moved and the spins started along c. All the others leave it out. A small change in Ce's spin doesn't show that the coupling matters little.", "r²SCAN leaves the 4f electron of trivalent Ce at the Fermi level, which can make an insulator a metal. A partly filled 4f shell has several states in r²SCAN, and a calculation can end in one that is up to 0.1 eV per atom above the lowest.", "A partly filled 5f shell has several states in r²SCAN, and a calculation can end in one that is up to 0.1 eV per atom above the lowest, with another gap and another ranking of the magnetic orders.", "The moments on neptunium are the spins alone, without the orbital moment, which opposes the spin and is usually as large or larger. The real moments on neptunium, and their order, may be quite different, or they may vanish.", "r²SCAN puts the filled 5f levels of neptunium too high and the empty ones too low, so the real gap may be much wider than r²SCAN's.", "The moment on Ce is the spin alone, without the orbital moment, which opposes the spin and is usually larger."], "caution": "Some of these results are doubtful; see the notes after them.", "structure": {"cell": {"a": 7.325, "b": 12.765, "c": 7.958, "beta": 107.57}, "sites": [["Tl", "4g", 0, 0.1659, 0], ["Ce", "2c", 0, 0, 0.5], ["Np", "4h", 0, 0.3343, 0.5], ["Se", "4i", 0.268, 0, 0.2911], ["Se", "8j", 0.2374, 0.1695, 0.7066]], "relaxed_in": "r²SCAN+rVV10", "starting_structure": "a calculated one from the Alexandria database"}, "values": {"magnetic_order": "ferromagnetic", "kind_of_order_is_decided_in_this_method": true, "net_moment_μB_per_formula_unit": 8.0, "magnetisation_T": 0.26, "site_moments_μB": {"Ce": 0.83, "Np": 3.48, "Se1": -0.05, "Se2": -0.07}, "with_spin_orbit": {"sizes_of_spin_moments_μB": {"Ce": 0.81, "Np": 3.33}, "net_spin_moment_μB_per_formula_unit": 7.73}, "without_it_on_the_same_k_points": {"sizes_of_spin_moments_μB": {"Ce": 0.72, "Np": 3.52}, "net_spin_moment_μB_per_formula_unit": 8.0}, "list_of_orders": [{"order": "spins opposed in none of the Np–Np pairs at 4.23 Å, none at 4.25 Å, all of the Ce–Ce pairs at 7.96 Å and none of the Ce–Np pairs at 4.23 Å", "energy_meV_per_magnetic_atom": -4.0}, {"order": "parallel spins", "energy_meV_per_magnetic_atom": 0}, {"order": "spins opposed in all of the Np–Np pairs at 4.23 Å, none at 4.25 Å, none of the Ce–Ce pairs at 7.96 Å and half of the Ce–Np pairs at 4.23 Å", "energy_meV_per_magnetic_atom": 3.8}]}, "ground_state": {"method": "r²SCAN+rVV10", "program": "dft", "energy_above_hull_meV_per_atom": 43}, "notes_on_the_results": {"notes": ["By their coarse meshes of k-points, the list's energies can be several meV off.", "This is the lowest state found from 14 collinear starts. The list's distances and energies, per Ce or Np atom, are from rougher runs with fewer k-points, on the structure relaxed from parallel spins. With the two compared states relaxed and with the full k-points, the best other state lies 11.1 meV per Ce or Np atom higher. The list leaves out further states, from +9.0 up."]}}